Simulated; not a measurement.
{"formula": "Sr3Cu3(PO4)4", "space_group": "C2/c", "property": "surface energy and band edges", "of": {"face": "(1 0 0)", "terminations": ["Cu, with O at 0.16 Å beneath it as cut", "O, with Sr at 0.27 Å beneath it as cut"]}, "method": {"name": "r²SCAN on a slab, with HSE06 for the band edges that are marked so", "program": "dft", "known_error": "Magnets with a gap are untested, and on ten faces of other crystals ionisation energies were on average 0.8 eV too low in r²SCAN and 0.4 eV off in HSE06, and up to 1.7 and 1.1 too low."}, "notes": ["The slab was started in the crystal's magnetic order, and no other was tried at the face.", "The band edges are the crystal's own, and leave out the face's states in the gap, which either side may hold.", "The moments are sizes, for each element's outermost atoms, however deep those lie. Each is within a sphere whose radius is about 0.4 of its atom's shortest bond, so a change in that bond at the face changes the value by that alone.", "The cut breaks 14.1 Sr–O (2.47 to 2.92 Å) and 4.7 Cu–O (1.96 to 2.03 Å) bonds per nm², for the two new faces together.", "The slab's two sides differ, so its energy and stress are their means, and any pair of numbers is in the order of the terminations.", "The slab's atoms weren't shaken in DFT, so any distortion that orders the orbitals at the face may have been missed. In our tests with a U on six faces whose ions have a choice of orbitals, shaking lowered two surface energies, by 12 and 23%.", "The slab is bare and stoichiometric. A learned potential (PET-OMat) chose its cut and starting positions, from which r²SCAN relaxed it, with its middle held. A reconstruction may have been missed.", "The remaining notes are on the crystal's structure and ground state.", "r²SCAN can choose the wrong magnetic order, or give one to a crystal that really has none."], "caution": "The crystal's structure or ground state is in some doubt; see the notes after the results.", "values": {"mean_surface_energy_J_per_m2": 0.77, "ionisation_energy_eV": [6.14, 5.04], "electron_affinity_eV": [5.05, 3.95], "ionisation_energy_hse06_eV": [7.49, 6.47], "electron_affinity_hse06_eV": [3.92, 2.9], "empty_surface_states_below_conduction_bottom_eV": 0.48, "mean_tensile_surface_stress_averaged_over_directions_N_per_m": -0.2, "outer_atoms_move_out_from_slab_middle_A": [{"Cu": -0.74}, {"O": 0.02}], "moment_within_spheres_of_topmost_atoms_μB": [{"Cu": 0.61}, {"Cu": 0.68}], "their_moment_within_spheres_in_the_crystal_μB": [{"Cu": 0.7}, {"Cu": 0.68}]}, "structure": {"cell": {"a": 18.144, "b": 4.923, "c": 17.304, "beta": 117.23}, "sites": [["Sr", "4e", 0, 0.215, 0.25], ["Sr", "8f", 0.1518, 0.1922, 0.138], ["Cu", "4c", 0.25, 0.25, 0], ["Cu", "8f", 0.1014, 0.2393, 0.4701], ["P", "8f", 0.018, 0.2991, 0.6009], ["P", "8f", 0.2198, 0.2436, 0.3808], ["O", "8f", 0.0067, 0.3903, 0.1133], ["O", "8f", 0.0485, 0.1504, 0.6872], ["O", "8f", 0.063, 0.1889, 0.9702], ["O", "8f", 0.0913, 0.2877, 0.5768], ["O", "8f", 0.1351, 0.2897, 0.3783], ["O", "8f", 0.2146, 0.0726, 0.5443], ["O", "8f", 0.2189, 0.3232, 0.296], ["O", "8f", 0.2486, 0.0542, 0.9043]], "relaxed_in": "r²SCAN", "starting_structure": "a calculated one from the Materials Project", "slab": {"atoms": 208, "thickness_A": 32.3, "surface_cell": {"a": 4.92, "b": 17.3, "gamma": 90.0}}}, "ground_state": {"method": "r²SCAN", "program": "dft", "energy_above_hull_meV_per_atom": 6, "magnetic_order": "antiferromagnetic"}, "notes_on_the_results": {"notes": ["The remaining notes are on the crystal's structure and ground state.", "Without a U, the gap in r²SCAN of a compound with moments on an open d shell can be several times too narrow."]}, "run_times": {"this_property": ["The learned potential PET-OMat, first guess at the structure, which DFT may not use (104 atoms): 20 s on 4 vCPUs (AMD EPYC).", "The learned potential PET-OMat, screening and relaxations of candidate slabs, 6 runs: from 7 s (at most 96 atoms) to 7.4 min (at most 200 atoms, 3 faces) on 16 vCPUs (AMD EPYC), summing to 17 min.", "r²SCAN single point, 17 runs (spin-polarised): from 71 s (104 atoms, 4 k-points, cell with vacuum) to 14 min (208 atoms, 12 k-points, cell with vacuum) on 16 vCPUs (AMD EPYC), summing to 93 min.", "r²SCAN single point, 3 runs (208 atoms, 33 k-points, spin-polarised, cell with vacuum): 13 to 35 min each on 32 vCPUs (Intel Xeon), summing to 72 min.", "r²SCAN relaxation in a fixed cell, 6 runs (104 atoms, spin-polarised, cell with vacuum): from 1.7 min (4 k-points, 7 steps) to 11 min (16 k-points, 9 steps) on 16 vCPUs (AMD EPYC), summing to 30 min.", "r²SCAN relaxation in a fixed cell, 4 runs (208 atoms, spin-polarised, cell with vacuum): from 8.3 min (10 k-points, 8 steps) to 19 min (16 k-points, 9 steps) on 32 vCPUs (AMD EPYC), summing to 52 min.", "r²SCAN single point with band energies, 4 runs (spin-polarised): from 30 s (104 atoms, 4 k-points, bands at 1 k-point) to 20 min (208 atoms, 12 k-points, bands at 18 k-points, cell with vacuum) on 16 vCPUs (AMD EPYC), summing to 37 min.", "r²SCAN single point with band energies, 2 runs (208 atoms, 33 k-points, bands at 14 k-points, spin-polarised, cell with vacuum): 42 to 45 min each on 32 vCPUs (Intel Xeon).", "HSE06 single point with band energies (104 atoms, 4 k-points, bands at 1 k-point, spin-polarised): 2.6 min on 32 vCPUs (AMD EPYC).", "HSE06 single point, 2 runs (104 atoms, 4 k-points, spin-polarised, cell with vacuum): 11 to 12 min each on 16 vCPUs (AMD EPYC).", "HSE06 single point, 2 runs (104 atoms, 10 k-points, spin-polarised, cell with vacuum): 8.8 to 27 min each on 32 vCPUs.", "Together these used 187 vCPU-hours.", "These runs were for 4 cuts of its faces together."]}}